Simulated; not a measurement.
{"formula": "TlAgMgSe2", "space_group": "Cmme", "property": "effective masses", "method": {"name": "r²SCAN+rVV10 without spin–orbit coupling or phonons, as the bare bands' conductivity masses, averaged over each edge's carriers at 300 K", "program": "The DFT code and BoltzTraP2 26.3.1", "known_error": "In our tests against HSE06 with spin–orbit coupling, r²SCAN's mean masses were 8% off for the electrons of 12 semiconductors and 13% off for the holes of nine, which were mostly too light."}, "notes": ["A carrier's mass is the harmonic mean over directions.", "The distance to the next band is the least at one k-point, among the states within 0.1 eV of the edge.", "Spin–orbit coupling on its heavy atoms can change the masses markedly.", "Coordinates of k are in the reciprocal axes of the conventional cell.", "The remaining notes are on the crystal's structure and ground state.", "r²SCAN+rVV10 puts Cu's and Ag's filled d levels too high, so such a compound's gap is typically 0.6 to 1.1 eV too narrow, and can close.", "With spin–orbit coupling a gap in r²SCAN+rVV10 is usually too narrow, so it needn't be nearer the real one than the gap without."], "values": {"electron_mass_mₑ": 0.3, "electron_masses_by_direction_mₑ": {"along c": 0.29, "along b": 0.3, "along a": 0.31}, "electron_density_of_states_mass_mₑ": 0.45, "effective_density_of_conduction_states_at_300_K_per_cm3": 7.7e+18, "conduction_bottom_at": "near k = (0, 0.43, 0)", "distance_to_the_next_conduction_band_eV": 0.34, "hole_mass_mₑ": 0.46, "hole_masses_by_direction_mₑ": {"along a": 0.31, "along c": 0.47, "along b": 0.85}, "hole_density_of_states_mass_mₑ": 0.48, "effective_density_of_valence_states_at_300_K_per_cm3": 8.2e+18, "valence_top_at": "Γ", "distance_to_the_next_valence_band_eV": 0.55}, "structure": {"cell": {"a": 6.15, "b": 13.844, "c": 6.171}, "sites": [["Tl", "4g", 0, 0.25, 0.2345], ["Ag", "4c", 0, 0, 0], ["Mg", "4b", 0.25, 0, 0.5], ["Se", "8m", 0, 0.1199, 0.703]], "relaxed_in": "r²SCAN+rVV10", "starting_structure": "a calculated one from the Alexandria database"}, "ground_state": {"method": "r²SCAN+rVV10", "program": "dft", "energy_above_hull_meV_per_atom": 88, "magnetic_order": "none"}, "notes_on_the_results": {"notes": ["The remaining notes are on the crystal's structure and ground state.", "The crystal's relaxation began in space group P2/c with 10 atoms in the primitive cell, and ended within 0.03 Å of the higher symmetry of space group Cmme."]}, "run_times": {"this_property": ["r²SCAN+rVV10 single point with band energies, 6 runs (10 atoms, 36 k-points): from 7 s (bands at 66 k-points) to 17 s (bands at 320 k-points) on 16 vCPUs, summing to 83 s.", "BoltzTraP2, band interpolation and Boltzmann transport (10 atoms, 3 bands, 720 irreducible k-points): 23 s on 4 vCPUs (Intel Xeon).", "Together these used 24 vCPU-minutes."]}}